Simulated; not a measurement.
{"material": "amorphous SiO₂/largely crystalline HfO₂ with an oxide layer of 75% Dy and 25% Nb", "family": "dipole layers between amorphous silica and largely crystalline hafnia", "design": {"dopant": "Dy", "codopant": "Nb", "share": 25}, "added_cations_1e14_per_cm2": {"Dy": 5.44, "Nb": 1.81}, "method": "Learned potentials made this structure. NEP89 quenched the two films, and PET-MAD relaxed them, and then, with every mass set to 25 u, melted the middle of the stack at 5000 K, held it at 3200 K for 4.5 ps, cooled it to 1400 K in 9 ps and then to 100 K, and relaxed it. r²SCAN in our DFT code at 500 eV (PAW, Γ point, dipole correction) then relaxed it for up to 12 steps, towards 0.12 eV/Å. Atoms tagged 0 stayed where the potentials put them, and those tagged 2 moved as one body. The undoped stacks' and crystalline oxides' values were calculated beforehand in our DFT code, with the same PAW files. A threshold shift is the vacuum step of a blank, which is the same stack with a layer of HfO₂, less this stack's. The learned potential is poor for open 4f shells, so it melted Y in place of Dy, and only the DFT relaxation tells the two apart. There Dy is trivalent, with its 4f electrons held in the core, so their levels are left out of the gap.", "check_against_measurements": "This method missed its check: for six elements, differences between mean shifts were 0.32 V off, where 0.25 was allowed and predicting no change gives 0.44. That supports a large change's direction, and not its size. The other quantities are unchecked. Measured with Dy alone, in other stacks: about −0.25 V from a 1 nm cap, of which an unknown share reached the interface (Van Elshocht et al., Journal of Vacuum Science and Technology B 27, 209, 2009). No measured shift was compared for Nb.", "limits": "There is no silicon channel, gate metal or fixed charge, and the layer was put at the interface by hand. The potentials have no explicit long-range electrostatics. PET-MAD's energies favour large dipoles more than r²SCAN's do, so it probably exaggerates differences between layers. The slab's free faces can set its gap. The melt's height is fixed by an assumed volume for each oxide, which the added thickness mostly repeats.", "note": "This is one small glass. Its step scatters from glass to glass by 0.6 to 1.2 V, depending on the layer, so only the mean of many is a prediction. A state's shares are as our DFT code divides it among the atoms, and another division would give other shares.", "caution": "Some of these results are doubtful; see the notes after them.", "zero_of_the_shifts": "The blank only adds HfO₂ to HfO₂, which should shift nothing, yet its vacuum step lies 0.26 ± 0.05 V from that of the stack with no layer, for an unknown cause. So the zero of these shifts is unsure by about that much, and those from the blank were mostly more negative than the measured ones.", "threshold_shift_of_all_cells_V": {"mean": -0.32, "standard_error": 0.066, "cells": 128, "mean_from_the_stack_with_no_layer": -0.056}, "r2SCAN": {"vacuum_step_hafnia_less_silica_eV": -1.51, "slab_gap_eV": 3.826, "highest_filled_state_shares": {"O": 0.95, "Si": 0.02, "Hf": 0.01, "Nb": 0.0, "Dy": 0.02}, "lowest_empty_state_shares": {"O": 0.33, "Si": 0.0, "Hf": 0.1, "Nb": 0.56, "Dy": 0.01}, "threshold_shift_V": 0.408, "largest_force_left_eV_per_angstrom": 0.104, "dopants": {"Dy": {"effective_coordination_number": 5.28, "oxygen_bond_angstrom": 2.253, "share_of_its_oxygens_on_Si": 0.48, "share_of_its_oxygens_on_Hf": 0.48}, "Nb": {"effective_coordination_number": 4.28, "oxygen_bond_angstrom": 1.899, "share_of_its_oxygens_on_Si": 0.11, "share_of_its_oxygens_on_Hf": 0.78}}, "Si_O_Si_bridges": 41, "oxygens_on_one_Si": 14, "O_O_bonds": 0}, "structure_from_the_learned_potentials": {"cell_angstrom": [10.5, 10.5, 29.0], "elements": "O Si O Si O O Si Si O Si O Si O O O O Si O O O O Si Si O O O Si O O O O O Si O O O O Si O O O O Si O O Si Si Si O O O Si O O Si O O O O O O Si Si O O O O O Si Si Si Si O O O O O Hf O Hf O Hf O O O O Hf O O O Hf O O O Hf Hf O O O O O Hf O O O Hf O O O O O Hf Hf Hf Hf Hf Hf O O Hf O O O O Hf Hf O Hf O O Hf O Hf O O O O Hf Hf Hf O O O O O O O O Nb Dy O Nb Dy Dy O Dy Dy O O O O O O O Dy O", "tags": "1100011110000011101010000110011010101000100101000000110010011111111111001212111211112212122112111112212212221221121221222122121222221111221212111111111111111111111111", "positions_angstrom": [[0.507, 8.86, 12.794], [7.371, 1.924, 13.552], [5.775, 4.204, 5.451], [0.482, 7.724, 6.094], [7.397, 4.171, 7.461], [3.975, 5.197, 11.493], [3.83, 0.64, 11.671], [4.22, 6.837, 11.604], [5.948, 2.21, 14.23], [7.151, 4.893, 6.014], [1.87, 5.605, 8.329], [2.647, 4.184, 8.34], [4.549, 8.046, 6.352], [10.038, 4.964, 7.325], [3.912, 2.28, 11.627], [7.388, 5.205, 10.084], [6.561, 6.533, 9.64], [0.224, 9.252, 5.55], [7.782, 7.572, 9.423], [6.677, 8.81, 7.465], [4.971, 10.427, 12.565], [1.114, 0.074, 6.002], [10.056, 5.0, 5.694], [2.691, 8.866, 8.255], [0.391, 0.531, 7.37], [2.686, 3.646, 9.855], [3.205, 3.758, 11.376], [0.072, 7.45, 7.67], [1.223, 1.496, 5.221], [10.076, 5.712, 9.799], [9.158, 3.459, 10.996], [8.544, 4.627, 5.19], [2.755, 9.096, 9.856], [0.797, 4.043, 5.214], [2.473, 0.105, 12.486], [3.434, 2.932, 5.505], [6.937, 9.959, 9.985], [5.918, 7.465, 6.983], [4.088, 4.281, 7.604], [10.306, 6.548, 5.212], [4.228, 7.432, 13.096], [8.363, 1.619, 7.555], [0.286, 5.98, 8.35], [7.085, 2.538, 9.555], [2.669, 10.062, 6.056], [8.884, 5.083, 10.729], [9.507, 0.617, 8.178], [7.537, 9.067, 8.81], [5.611, 6.534, 8.275], [2.092, 7.518, 6.042], [8.942, 9.605, 8.282], [4.738, 3.371, 6.408], [7.538, 1.533, 11.883], [9.437, 1.216, 9.73], [7.131, 2.637, 7.945], [1.788, 3.089, 7.467], [8.932, 5.708, 12.21], [5.706, 2.26, 7.178], [6.842, 6.506, 6.046], [7.829, 0.361, 14.039], [3.726, 10.385, 10.219], [8.316, 2.107, 10.52], [2.053, 4.645, 14.022], [5.691, 7.078, 10.904], [1.985, 3.857, 12.476], [3.204, 7.732, 10.648], [5.518, 10.081, 15.416], [1.279, 9.567, 10.392], [0.972, 10.119, 11.904], [8.026, 6.442, 13.396], [1.808, 2.898, 5.83], [3.081, 8.616, 6.69], [3.581, 2.767, 16.704], [2.154, 8.995, 23.806], [8.959, 0.106, 20.065], [5.654, 8.993, 23.802], [2.091, 5.245, 20.151], [7.422, 8.053, 19.917], [3.734, 9.383, 18.174], [3.905, 2.595, 23.368], [3.28, 2.552, 19.364], [4.838, 1.517, 15.789], [6.666, 5.739, 13.782], [3.104, 0.711, 15.306], [3.907, 4.065, 21.977], [7.406, 4.064, 21.986], [3.489, 4.184, 18.118], [2.163, 6.552, 23.751], [6.684, 7.487, 16.39], [0.404, 4.068, 21.99], [7.404, 2.591, 23.373], [10.478, 6.718, 17.664], [1.886, 7.768, 19.477], [9.154, 6.551, 23.758], [3.804, 6.803, 19.749], [6.782, 4.634, 18.384], [3.245, 6.291, 17.853], [1.505, 3.897, 17.811], [1.722, 8.317, 15.336], [2.158, 3.744, 23.798], [7.408, 1.338, 21.787], [0.239, 7.638, 14.273], [3.912, 6.593, 21.792], [0.397, 1.342, 21.792], [5.306, 4.595, 17.072], [5.657, 5.182, 22.274], [0.402, 9.313, 21.992], [7.407, 6.591, 21.796], [5.404, 0.853, 17.737], [3.903, 9.313, 21.986], [9.152, 3.742, 23.806], [8.506, 6.721, 16.726], [3.95, 0.696, 19.439], [3.906, 7.844, 23.379], [0.376, 10.142, 19.33], [0.404, 7.846, 23.386], [9.154, 5.183, 22.282], [2.179, 10.488, 20.178], [5.656, 1.299, 23.738], [7.404, 7.843, 23.382], [3.903, 1.338, 21.786], [7.958, 7.996, 12.966], [7.406, 9.31, 21.988], [5.656, 6.549, 23.752], [5.544, 9.078, 17.096], [0.403, 2.595, 23.376], [5.744, 0.229, 20.191], [5.655, 10.427, 22.269], [0.406, 6.594, 21.8], [9.152, 8.994, 23.81], [2.153, 10.43, 22.275], [5.652, 3.741, 23.799], [2.333, 8.127, 17.285], [9.761, 5.051, 20.022], [5.454, 7.868, 19.869], [5.039, 5.119, 19.66], [2.152, 1.303, 23.743], [9.153, 10.431, 22.276], [7.348, 0.889, 19.017], [2.157, 5.184, 22.276], [1.197, 5.991, 13.792], [9.15, 1.3, 23.749], [7.276, 2.84, 19.022], [8.509, 2.955, 13.892], [0.008, 0.856, 12.104], [7.206, 9.283, 18.383], [9.076, 6.413, 14.712], [9.617, 8.072, 19.902], [8.987, 0.066, 15.567], [1.505, 2.065, 16.483], [3.513, 4.835, 14.564], [0.254, 6.609, 19.525], [0.825, 3.235, 19.727], [5.146, 6.033, 15.244], [8.253, 0.783, 17.073], [3.625, 9.291, 14.272], [6.959, 9.641, 12.088], [0.865, 9.487, 17.597], [10.454, 1.059, 15.115], [4.107, 7.975, 16.057], [7.674, 6.486, 18.78], [9.389, 8.757, 15.662], [8.019, 4.885, 16.838], [0.446, 1.464, 18.532], [10.457, 2.657, 13.198], [1.175, 3.519, 14.815]]}, "structure_after_r2SCAN": {"cell_angstrom": [10.5, 10.5, 29.0], "elements": "O Si O Si O O Si Si O Si O Si O O O O Si O O O O Si Si O O O Si O O O O O Si O O O O Si O O O O Si O O Si Si Si O O O Si O O Si O O O O O O Si Si O O O O O Si Si Si Si O O O O O Hf O Hf O Hf O O O O Hf O O O Hf O O O Hf Hf O O O O O Hf O O O Hf O O O O O Hf Hf Hf Hf Hf Hf O O Hf O O O O Hf Hf O Hf O O Hf O Hf O O O O Hf Hf Hf O O O O O O O O Nb Dy O Nb Dy Dy O Dy Dy O O O O O O O Dy O", "tags": "1100011110000011101010000110011010101000100101000000110010011111111111001212111211112212122112111112212212221221121221222122121222221111221212111111111111111111111111", "positions_angstrom": [[0.612, 8.968, 12.748], [7.556, 1.992, 13.488], [5.775, 4.204, 5.451], [0.482, 7.724, 6.094], [7.397, 4.171, 7.461], [4.076, 5.231, 11.401], [3.947, 0.686, 11.57], [4.304, 6.87, 11.565], [6.113, 2.269, 14.105], [7.151, 4.893, 6.014], [1.87, 5.605, 8.329], [2.647, 4.184, 8.34], [4.549, 8.046, 6.352], [10.038, 4.964, 7.325], [4.08, 2.32, 11.531], [7.42, 5.213, 10.081], [6.599, 6.537, 9.617], [0.224, 9.252, 5.55], [7.818, 7.563, 9.371], [6.677, 8.81, 7.465], [5.076, 10.46, 12.467], [1.114, 0.074, 6.002], [10.056, 5.0, 5.694], [2.691, 8.866, 8.255], [0.391, 0.531, 7.37], [2.703, 3.641, 9.846], [3.332, 3.78, 11.319], [0.072, 7.45, 7.67], [1.223, 1.496, 5.221], [10.108, 5.741, 9.793], [9.225, 3.488, 10.928], [8.544, 4.627, 5.19], [2.818, 9.133, 9.835], [0.797, 4.043, 5.214], [2.593, 0.186, 12.41], [3.434, 2.932, 5.505], [6.959, 9.96, 9.988], [5.918, 7.465, 6.983], [4.088, 4.281, 7.604], [10.306, 6.548, 5.212], [4.35, 7.424, 13.067], [8.363, 1.619, 7.555], [0.286, 5.98, 8.35], [7.112, 2.55, 9.553], [2.669, 10.062, 6.056], [8.924, 5.101, 10.702], [9.507, 0.617, 8.178], [7.537, 9.067, 8.81], [5.611, 6.534, 8.275], [2.092, 7.518, 6.042], [8.942, 9.605, 8.282], [4.738, 3.371, 6.408], [7.651, 1.57, 11.847], [9.475, 1.223, 9.71], [7.131, 2.637, 7.945], [1.788, 3.089, 7.467], [9.056, 5.727, 12.165], [5.706, 2.26, 7.178], [6.842, 6.506, 6.046], [8.046, 0.443, 13.978], [3.808, 10.422, 10.132], [8.382, 2.143, 10.48], [2.22, 4.69, 13.964], [5.763, 7.123, 10.872], [2.156, 3.852, 12.454], [3.266, 7.787, 10.656], [5.765, 10.122, 15.232], [1.355, 9.633, 10.354], [1.083, 10.217, 11.852], [8.178, 6.491, 13.334], [1.808, 2.898, 5.83], [3.081, 8.616, 6.69], [3.843, 2.823, 16.564], [2.541, 9.079, 23.59], [9.299, 0.136, 19.869], [6.041, 9.077, 23.586], [2.472, 5.323, 19.942], [7.816, 8.175, 19.723], [4.085, 9.417, 18.041], [4.292, 2.68, 23.152], [3.58, 2.616, 19.195], [5.061, 1.544, 15.665], [6.83, 5.771, 13.71], [3.322, 0.732, 15.244], [4.294, 4.149, 21.761], [7.793, 4.148, 21.77], [3.788, 4.254, 17.956], [2.55, 6.636, 23.534], [6.937, 7.5, 16.268], [0.791, 4.152, 21.773], [7.791, 2.675, 23.156], [10.858, 6.801, 17.455], [2.242, 7.844, 19.283], [9.541, 6.635, 23.541], [4.209, 6.916, 19.543], [7.11, 4.704, 18.197], [3.605, 6.363, 17.658], [1.807, 3.992, 17.666], [1.972, 8.323, 15.177], [2.545, 3.828, 23.582], [7.795, 1.423, 21.57], [0.449, 7.677, 14.166], [4.3, 6.677, 21.576], [0.784, 1.426, 21.575], [5.626, 4.633, 16.907], [6.044, 5.266, 22.058], [0.789, 9.398, 21.776], [7.794, 6.676, 21.579], [5.726, 0.91, 17.561], [4.29, 9.397, 21.769], [9.539, 3.826, 23.59], [8.796, 6.81, 16.62], [4.309, 0.772, 19.257], [4.293, 7.928, 23.163], [0.734, 10.191, 19.161], [0.791, 7.931, 23.17], [9.541, 5.267, 22.066], [2.544, 10.564, 19.976], [6.042, 1.383, 23.522], [7.791, 7.928, 23.166], [4.29, 1.422, 21.57], [8.092, 8.04, 12.899], [7.793, 9.395, 21.772], [6.043, 6.633, 23.536], [5.852, 9.131, 16.922], [0.79, 2.679, 23.16], [6.111, 0.287, 19.987], [6.042, 10.511, 22.053], [0.793, 6.678, 21.584], [9.539, 9.078, 23.594], [2.54, 10.514, 22.059], [6.039, 3.825, 23.583], [2.639, 8.189, 17.11], [10.127, 5.117, 19.817], [5.846, 7.975, 19.685], [5.407, 5.226, 19.49], [2.54, 1.387, 23.527], [9.54, 10.515, 22.06], [7.698, 0.963, 18.829], [2.544, 5.268, 22.06], [1.38, 6.028, 13.64], [9.537, 1.384, 23.533], [7.559, 2.907, 18.849], [8.671, 3.038, 13.837], [0.127, 0.962, 12.017], [7.569, 9.358, 18.152], [9.271, 6.478, 14.606], [10.005, 8.135, 19.676], [9.288, 0.123, 15.425], [1.761, 2.11, 16.367], [3.675, 4.877, 14.513], [0.645, 6.658, 19.315], [1.166, 3.292, 19.569], [5.313, 6.105, 15.144], [8.615, 0.91, 16.919], [3.818, 9.348, 14.147], [7.088, 9.706, 12.086], [1.232, 9.618, 17.41], [10.737, 1.111, 14.932], [4.369, 8.069, 15.899], [8.005, 6.565, 18.638], [9.655, 8.801, 15.576], [8.396, 4.951, 16.711], [0.747, 1.529, 18.39], [10.62, 2.746, 13.14], [1.321, 3.604, 14.778]]}, "notes_on_the_results": {"known_limit": "Where our DFT code holds a lanthanide's 4f shell in the core, it uses pslibrary's PAW files with an added f projector. That projector was set by agreement with VASP, so a repeat in VASP isn't wholly independent. "}, "run_times": ["melt and quench of 2 cells with the learned potential PET-MAD, 64 runs (166 atoms): 2,020 to 5,031 s each on 4 vCPUs (AMD EPYC, Intel Xeon).", "r²SCAN relaxation in our DFT code, 128 runs (166 atoms): 117 to 952 s each on 16 vCPUs (AMD EPYC, Intel Xeon).", "HSE06 single point in our DFT code, 4 runs (166 atoms): 514 to 1,185 s each on 16 vCPUs (AMD EPYC, Intel Xeon)."]}